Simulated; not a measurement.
{"formula": "Ta2FeB2", "space_group": "P4/mbm", "property": "altermagnetism and spin splitting", "method": {"name": "r²SCAN", "program": "dft", "known_error": "Its classing of a given order agreed with a second analysis for all 137 antiferromagnets in our tests, and r²SCAN overstated the largest splitting by 40% in the one metal that we set against photoemission (Yang et al., arXiv:2405.12575)."}, "notes": ["A mean splitting is over a k-mesh with points where symmetry allows no splitting, which in our tests made it typically 5% too low, and can hide most of a small one.", "The search can miss an order that alternates from cell to cell, which would be no altermagnet. In our tests on 166 altermagnets that such a search had put below all other sorts of order, a missed one cut that lead by over 25% in a quarter of them, and lay below the altermagnet in two.", "The remaining notes are on the crystal's structure and ground state.", "r²SCAN can give a metal moments that are too large, or that the real one lacks, and can choose the wrong order."], "values": {"is_altermagnet": true, "largest_spin_moment_within_a_sphere_μB": 2.19, "wave_type": "g", "mean_splitting_in_the_top_1_eV_of_filled_states_eV": 0.042, "mean_splitting_in_the_bottom_1_eV_of_empty_states_eV": 0.065, "largest_splitting_in_those_filled_states_eV": 0.329, "largest_spin_polarisation_of_a_current_percent": 0, "is_clearly_below_other_sorts_of_order": true, "best_other_order_less_best_altermagnet_meV_per_magnetic_atom": 20}, "structure": {"cell": {"a": 5.884, "c": 3.252}, "sites": [["Ta", "4g", 0.1811, 0.6811, 0], ["Fe", "2b", 0, 0, 0.5], ["B", "4h", 0.3916, 0.8916, 0.5]], "relaxed_in": "r²SCAN", "starting_structure": "a calculated one from the Materials Project"}, "ground_state": {"method": "r²SCAN", "program": "dft", "energy_above_hull_meV_per_atom": 0, "magnetic_order": "antiferromagnetic"}, "notes_on_the_results": {"notes": ["In the calculated order, spins are parallel out to 3.25 Å, and opposed in all of the Fe–Fe pairs at 4.16 Å and in all at 5.28 Å. The real crystal's pattern can be another.", "It is an altermagnet, of g-wave type. No translation or inversion takes one spin's atoms to the other's, but a twofold rotation does. So the two spins' bands are split, with a sign that changes across four surfaces through Γ. Of the orders that were searched, the best that isn't an altermagnet lies 20 meV per Fe higher. That compares the best order of each sort on the structure and k-points of the search's rougher runs, and so leaves out what each gains by relaxing. Some planes of its magnetic atoms lie 4.2 Å apart, and with the spins reversed in every other period across those it would be no altermagnet. With no atom moved, that order lies 23 meV per Fe higher. The energy that is given for the best other order counts that one too.", "The splittings leave out spin–orbit coupling, and are between each band and the same band of the other spin at its k-point. The largest splitting found in the top 1 eV of the filled states is 0.33 eV, between −0.01 and +0.32 eV from the Fermi level, at a point near k = (0.31, 0.19, 0.18). Bands are paired in order of energy, which understates a splitting where they cross. By its symmetry, a current is unpolarised in every direction. Here k is in the reciprocal axes of the conventional cell."]}, "run_times": {"this_property": ["r²SCAN single point (10 atoms, 384 k-points, spin-polarised): 21 s on 4 vCPUs (AMD EPYC).", "r²SCAN single point (20 atoms, 192 k-points, spin-polarised): 24 s on 16 vCPUs (AMD EPYC).", "Together these used 7.8 vCPU-minutes."]}}